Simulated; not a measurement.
{"formula": "HgV2Cl4", "space_group": "C2/m", "property": "band gap", "method": {"name": "HSE06, without phonons or spin–orbit coupling, but for the values that name the coupling", "program": "dft", "known_error": "In our tests on 44 magnetic insulators of 3d metals, HSE06 missed the measured gap, mostly an edge of absorption, by 0.7 eV on average, and was usually too wide."}, "notes": ["Whether the gap is direct is judged in the zone of the magnetic cell, which is twice as large as the crystal's primitive cell and folds its bands.", "Excitations within a partly filled d shell can absorb light far below this gap.", "That is with the moments along c, and is only an estimate, since a magnet's band edges may be other states in the two methods.", "The remaining notes are on the crystal's structure and ground state.", "A non-collinear magnetic order, of which none was calculated, may be lower.", "r²SCAN+U+rVV10 can choose the wrong magnetic order, or give one to a crystal that really has none."], "caution": "The crystal's structure or ground state is in some doubt; see the notes after the results.", "structure": {"cell": {"a": 18.851, "b": 3.536, "c": 6.236, "beta": 108.73}, "sites": [["Hg", "2a", 0, 0, 0], ["V", "4i", 0.2496, 0, 0.2495], ["Cl", "4i", 0.1716, 0, 0.8419], ["Cl", "4i", 0.3283, 0, 0.6558]], "relaxed_in": "r²SCAN+U+rVV10 (U = 1 eV on V)", "starting_structure": "a calculated one from the Alexandria database"}, "values": {"band_gap_eV": 3.28, "gap_type": "indirect, but nearly direct", "least_direct_gap_eV": 3.29, "band_gap_with_spin_orbit_eV": 3.26, "sizes_of_the_largest_moments_within_atomic_spheres_μB": {"V": 2.48}}, "ground_state": {"method": "r²SCAN+U+rVV10", "program": "dft", "energy_above_hull_meV_per_atom": 82, "band_gap_eV": 2.82, "band_gap_with_spin_orbit_eV": 2.79, "magnetic_order": "antiferromagnetic"}, "notes_on_the_results": {"notes": ["The gap with spin–orbit coupling is HSE06's, less the 0.02 eV that the coupling takes from the gap in r²SCAN+U+rVV10 on this structure.", "The remaining notes are on the crystal's structure and ground state.", "In its magnetic order, a distortion strains the crystal by up to 0.6% and shifts atoms by up to 0.05 Å, which is averaged out in the structure that is given."]}, "run_times": {"this_property": ["HSE06 single point with band energies (14 atoms, 24 k-points, bands at 7 k-points, spin-polarised): 53 s on 16 vCPUs (Intel Xeon).", "PBEsol+U single point (14 atoms, 8 k-points, spin-polarised): 10 s on 4 vCPUs (Intel Xeon).", "HSE06 single point (14 atoms, 24 k-points, spin-polarised): 41 s on 16 vCPUs (Intel Xeon).", "Together these used 26 vCPU-minutes."]}}